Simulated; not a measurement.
{"formula": "NiAgSb4", "space_group": "P2_1/c", "property": "electric field gradients and quadrupole couplings", "method": {"name": "r²SCAN", "program": "our DFT code", "known_error": "In our tests on 74 crystals, 83 quadrupole couplings of various elements lay typically 10% from the measured ones, and within 25% four times in five, though small ones can be far off."}, "notes": ["The gradients are for atoms at rest. Vzz is the tensor's principal value of largest size. A coupling is the size of eQVzz/h, for the isotope's tabulated quadrupole moment Q (Stone, IAEA, INDC(NDS)-0833, 2021). A site's number counts its element's sites in the structure's order.", "Spin–orbit coupling is left out, which can move the gradients at and beside Sb. In our tests it moved some heavy elements' by next to nothing, and Bi's in Bi₂Se₃ by over half.", "The gradient at Ni is less sure than the known error says. In our repeats of gradients over 0.3 × 10²¹ V/m² that passed our other checks, our DFT code's and VASP's sizes differed by over a quarter at 17 of 48 sites of Ni and 12 of 44 of Ir, against 4% of all others."], "caution": "Some of these results are doubtful; see the notes after them.", "values": {"sites": {"Ni": {"Vzz_1e21_V_per_m2": -1.86, "asymmetry": 0.4, "isotope": "61Ni", "quadrupole_coupling_size_MHz": 7.28, "highest_NQR_line_MHz": 3.73}, "Ag": {"Vzz_1e21_V_per_m2": 1.63, "asymmetry": 0.27}, "Sb1": {"Vzz_1e21_V_per_m2": -7.34, "asymmetry": 0.23, "Vzz_axis": "at 25° to its shortest bond (to Ni)", "isotope": "121Sb", "quadrupole_coupling_size_MHz": 96.4, "highest_NQR_line_MHz": 28.6}, "Sb2": {"Vzz_1e21_V_per_m2": -9.39, "asymmetry": 0.21, "Vzz_axis": "towards a neighbouring Ni", "isotope": "121Sb", "quadrupole_coupling_size_MHz": 123, "highest_NQR_line_MHz": 36.7}}}, "structure": {"cell": {"a": 6.552, "b": 6.498, "c": 6.496, "beta": 90.5}, "sites": [["Ni", "2a", 0, 0, 0], ["Ag", "2d", 0.5, 0, 0.5], ["Sb", "4e", 0.1086, 0.1377, 0.639], ["Sb", "4e", 0.3533, 0.6165, 0.6137]], "relaxed_in": "r²SCAN", "starting_structure": "a calculated one from the Alexandria database"}, "ground_state": {"method": "r²SCAN", "program": "our DFT code", "energy_above_hull_meV_per_atom": 100, "magnetic_order": "none"}, "notes_on_the_results": {"notes": ["By Löwdin's projections, Sb1's p orbital along the axis of Vzz holds 1.17 electrons, and the two across it 1.09 each on average; Sb2's p orbital along the axis of Vzz holds 1.19 electrons, and the two across it 1.09 each on average. These counts move charge from anions to cations, so they compare only between sites with like neighbours, and to about 0.03 electron. In our tests an imbalance of under 0.2 electron followed the gradient poorly.", "At Ni and Ag, a coarser mesh of k-points may change the gradient by up to a quarter, or by 0.04 × 10²¹ V/m² where it is small."]}, "run_times": {"this_property": ["Our DFT code, r²SCAN single point with electric field gradients, 2 runs (12 atoms): 8 s (320 k-points) and 45 s (686 k-points) on 16 vCPUs.", "Our DFT code, r²SCAN single point (12 atoms, 320 k-points): 25 s on 16 vCPUs (AMD EPYC).", "Together these used 21 vCPU-minutes."]}}